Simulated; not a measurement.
{"property": "formation energy and charge levels of a defect in a 2D semiconductor or insulator", "host": "monolayer WSe₂ (2H)", "formula": "WSe2", "defect": "an adatom of Ti", "symbol": "Ti_ad", "series": ["Adatoms on monolayer WSe₂, with what is put in changing", "Monolayers with Ti as an adatom, with the host changing", "Ti_ad in monolayer WSe₂, with the biaxial strain changing"], "method": "Plane-wave PAW DFT in our DFT code, on a free-standing monolayer that repeats only in its plane, with no symmetry and no vibrations. r²SCAN+rVV10 made 124 rough relaxations in a cell of 48 sites at one k-point, from different sites, remade bonds, random moves and net spins, and from the lowest neutral shapes among 120 relaxations in the learned potential PET-MAD and in another. r²SCAN+rVV10 relaxed the lowest few at each charge in the main cell of 108 sites at Γ, and HSE06, which has no dispersion here, relaxed the lowest few of those, and each charge's shape at the next. r²SCAN+rVV10 also tried HSE06's lowest. rev-vdW-DF2 relaxed only r²SCAN+rVV10's lowest, or failing that HSE06's. Each of these three functionals has its own lattice, which is held. Forces were brought under 0.025 eV/Å. The charges from −2 to +2 were tried. The screened hybrid is a single point on HSE06's structure. It is r²SCAN with a share of exact exchange that follows the sheet's calculated screening, from 6% at short range to 100% at long range. Spin–orbit coupling is only in the values that name it, which are single points with any moment along the normal. Each listed charge's lowest state in the main cell was tested by our DFT code's search for lower electronic states. A charged cell is corrected to a lone defect by our own form of the dielectric-slab correction (after Komsa and others, Phys. Rev. X 4, 031044), with r²SCAN+rVV10's static polarisabilities and the far atoms' potentials. The large cell has 243 sites.", "lab_check_and_known_error": "This kind missed its lab check for levels, sites and ionisation energies, and passed it for the type of doping. The levels were measured by tunnelling in Mo and W dichalcogenides on substrates, while these sheets are free, and are themselves uncertain by 0.1 to 0.35 eV. With spin–orbit shifts added, HSE06's one-electron levels missed 21 measured depths by 0.30 eV on average (14% of the gap, against a mark of 10%), mostly by being shallower, and ordered 87% of clearly different pairs rightly. Its charge transition levels missed 12 by 0.29 eV (15%), the screened hybrid's by 0.27 (14%), and both ordered only 55% rightly. HSE06 had the measured type of doping in 24 of 26 cases, and the site, shape or spin in 10 of 14, some of them measured on thicker crystals, and two hosts' ionisation energies missed by 3% on average. Before doubtful measurements were set aside those were 25 of 29, 10 of 15 and, for three hosts, 6%. No formation energy was checked against a measurement. In r²SCAN+rVV10, and mostly in Mo and W dichalcogenides, a cell about twice as large moved formation energies and levels by 0.02 eV on average (under 1% of the mean energy or gap), though a shallow carrier's can move by 0.2. In that functional VASP repeated 49 formation energies to 0.02 eV on average (0.7% of their mean size), and 99 levels to under 0.01 eV (0.3% of the gap). In 59 cases from across this kind, a search with three times the starts found an HSE06 state that was over 0.1 eV lower (4% of a typical gap) at 10 of 195 charges, by up to 0.85 eV, though at none in a Mo or W dichalcogenide.", "definitions": "A defect counts as named while its guests stay near their sites and no other atom leaves its own by most of a bond. Other defects of the same atoms, such as swaps, weren't searched in full. Charge transition levels are thermodynamic, between the lowest shapes and spins found at each charge, and include the weakly screened energy of charging a sheet in vacuum. Of the band gaps, only the screened hybrid's and G₀W₀'s have that energy too, so a level just beyond another method's edge (a negative depth) can be inside a free sheet's gap. The screened hybrid's depths can be a few tenths of an eV too large, as its gap is mostly wider than G₀W₀'s and lacks spin–orbit coupling. A substrate or a dielectric would narrow the gap, and make donors and acceptors shallower. A carrier spreads over the cell if its mean weight on the outer half of the atoms is over 60% of that on all. A charge that is only such a carrier isn't counted, and a method that doesn't hold a charge has no value for its levels. A defect that is positive at mid-gap acts as a donor, and one that is negative as an acceptor, while a neutral one may still be a deep trap. There two charges are given where a level lies within 0.1 eV, and a neutral defect's spread carrier counts as given up. The screening length is 2π times the in-plane polarisability. One-electron levels are Kohn–Sham eigenvalues above that method's valence band, aligned by the far atoms with no charge correction. They're among the ten bands on either side of the last filled one, less those that spread over the cell. Without spin or spin–orbit coupling each holds two electrons. HSE06's solid reservoirs have r²SCAN+rVV10's cells, which are scaled to its own minimum unless they hold layers, chains or molecules. In a limit that is rich in one of the host's elements, the monolayer sets the other's, and no further compound is considered. A method in which the monolayer is unstable against its elements has no such limits. Heights count from the bent sheet, and nearest atoms are in Å from the defect's middle, with z along the normal. Moments are Hirshfeld's. A small v is a vacancy.", "notes": ["In HSE06 and r²SCAN+rVV10 neutral Ti_ad is metastable, since the same atoms are lower as another defect, which is described at the end. No barrier between them was calculated, and no other neutral value is of that form.", "In HSE06 the level to the charge -2 lies well inside the conduction band, and isn't listed.", "In HSE06 the charge +2 is stable over less than 0.15 eV, which is within the method's error."], "host_values": {"lattice_constants_Å": {"HSE06": [3.287], "r²SCAN+rVV10": [3.299], "rev-vdW-DF2": [3.304]}, "bonds_in_HSE06_Å": {"W–Se": [2.52]}, "band_gap_eV": {"HSE06": 2.08, "screened hybrid": 2.58, "r²SCAN+rVV10": 1.7, "rev-vdW-DF2": 1.6, "r²SCAN+rVV10 with spin–orbit coupling": 1.41, "G₀W₀ from r²SCAN, on HSE06's structure": 2.35}, "valence_band_from_the_vacuum_eV": {"HSE06": -5.47, "screened hybrid": -5.77, "r²SCAN+rVV10": -5.34, "rev-vdW-DF2": -5.31, "r²SCAN+rVV10 with spin–orbit coupling": -5.09}, "static_screening_length_in_r²SCAN+rVV10_Å": 44.1, "formation_energy_eV_per_formula_unit": {"HSE06": -1.94, "r²SCAN+rVV10": -1.62, "rev-vdW-DF2": -1.48}}, "formation_energy_when_neutral_eV": {"caution": "Some of these results are doubtful; see the notes after them.", "from hcp Ti": {"HSE06": 3.16, "r²SCAN+rVV10": 3.32, "rev-vdW-DF2": 3.59, "r²SCAN+rVV10 in the large cell": 3.33}, "notes_on_the_results": {"caution": ["At the charge 0 the same atoms were 0.9 eV lower as another defect, in HSE06, which isn't counted."]}}, "energy_released_as_the_free_neutral_atom_joins_the_sheet_eV": {"HSE06": 0.93, "r²SCAN+rVV10": 1.56, "rev-vdW-DF2": 1.82, "r²SCAN+rVV10 in the large cell": 1.55}, "charge_with_the_Fermi_level_at_mid_gap": {"HSE06": "+1", "screened hybrid": "+1", "r²SCAN+rVV10": "+1", "rev-vdW-DF2": "+1 or 0"}, "charges_stable_within_the_gap": {"HSE06": [2, 1, 0], "screened hybrid": [2, 1, 0]}, "charge_transition_levels": [{"transition": "(+2/+1)", "from_the_vacuum_eV": {"HSE06": -5.45, "screened hybrid": -5.53, "r²SCAN+rVV10": -5.57, "rev-vdW-DF2": -5.64, "r²SCAN+rVV10 with spin–orbit coupling": -5.56, "r²SCAN+rVV10 in the large cell": -5.57}, "above_the_valence_band_eV": {"HSE06": 0.03, "screened hybrid": 0.24, "r²SCAN+rVV10": -0.22, "rev-vdW-DF2": -0.33, "r²SCAN+rVV10 with spin–orbit coupling": -0.47, "r²SCAN+rVV10 in the large cell": -0.22}, "below_the_conduction_band_eV": {"HSE06": 2.05, "screened hybrid": 2.34, "r²SCAN+rVV10": 1.93, "rev-vdW-DF2": 1.92, "r²SCAN+rVV10 with spin–orbit coupling": 1.88, "r²SCAN+rVV10 in the large cell": 1.92}}, {"transition": "(+1/0)", "caution": "Some of these results are doubtful; see the notes after them.", "from_the_vacuum_eV": {"HSE06": -4.11, "screened hybrid": -4.26, "r²SCAN+rVV10": -4.35, "rev-vdW-DF2": -4.58, "r²SCAN+rVV10 with spin–orbit coupling": -4.35, "r²SCAN+rVV10 in the large cell": -4.33}, "above_the_valence_band_eV": {"HSE06": 1.37, "screened hybrid": 1.5, "r²SCAN+rVV10": 1.0, "rev-vdW-DF2": 0.74, "r²SCAN+rVV10 with spin–orbit coupling": 0.74, "r²SCAN+rVV10 in the large cell": 1.02}, "below_the_conduction_band_eV": {"HSE06": 0.71, "screened hybrid": 1.07, "r²SCAN+rVV10": 0.7, "rev-vdW-DF2": 0.86, "r²SCAN+rVV10 with spin–orbit coupling": 0.68, "r²SCAN+rVV10 in the large cell": 0.68}, "notes_on_the_results": {"caution": ["At the charge 0 the same atoms were 0.9 eV lower as another defect, in HSE06, which isn't counted."]}}, {"transition": "(0/-1)", "caution": "Some of these results are doubtful; see the notes after them.", "from_the_vacuum_eV": {"HSE06": -3.12, "screened hybrid": -3.17, "r²SCAN+rVV10": -3.36, "rev-vdW-DF2": -3.62, "r²SCAN+rVV10 with spin–orbit coupling": -3.37, "r²SCAN+rVV10 in the large cell": -3.37}, "above_the_valence_band_eV": {"HSE06": 2.36, "screened hybrid": 2.6, "r²SCAN+rVV10": 1.99, "rev-vdW-DF2": 1.69, "r²SCAN+rVV10 with spin–orbit coupling": 1.72, "r²SCAN+rVV10 in the large cell": 1.98}, "below_the_conduction_band_eV": {"HSE06": -0.28, "screened hybrid": -0.02, "r²SCAN+rVV10": -0.28, "rev-vdW-DF2": -0.09, "r²SCAN+rVV10 with spin–orbit coupling": -0.31, "r²SCAN+rVV10 in the large cell": -0.27}, "notes_on_the_results": {"caution": ["At the charge 0 the same atoms were 0.9 eV lower as another defect, in HSE06, which isn't counted."]}}], "agreement_of_the_methods": "HSE06, r²SCAN+rVV10 and rev-vdW-DF2 agree on the sign of the formation energy from the elements, and span 0.43 eV, or 12% of the largest. HSE06, screened hybrid, r²SCAN+rVV10 and rev-vdW-DF2 agree on its charge at mid-gap, though a level lies close to there. From the vacuum, the 4 functionals' (+2/+1) levels span 0.19 eV, or 9% of HSE06's gap. From the vacuum, the 4 functionals' (+1/0) levels span 0.47 eV, or 23% of HSE06's gap. From the vacuum, the 4 functionals' (0/-1) levels span 0.50 eV, or 24% of HSE06's gap.", "states": [{"charge": 2, "method": "HSE06", "net_spin_μB": 2, "structure": "One Ti lies 1.59 Å beyond the sheet's outer plane of atoms, in line with a site of W along the normal, with 3 Se at 2.54 Å and 1 W at 3.22 Å.", "largest_moments_μB": ["Ti 1.85"], "Bader_charges_e": ["Ti +1.35"], "one_electron_levels_in_the_gap_eV": {"HSE06": ["1.29: up, empty, 41% on Ti, 31% on Se, 28% on W", "1.48 (×2): up, empty, 52% on Ti, 24% on W, 23% on Se", "1.68: up, empty, 81% on Ti, 10% on W, 9% on Se", "1.65: down, empty, 43% on W, 34% on Se, 23% on Ti", "1.82 (×2): down, empty, 38% on W, 35% on Se, 27% on Ti", "1.96 (×2): down, empty, 46% on W, 37% on Se, 17% on Ti"], "r²SCAN+rVV10 with spin–orbit coupling": ["0.49: empty", "0.66: empty", "0.70: empty", "1.04 (×3): empty", "1.16: empty", "1.19: empty", "1.34: empty"]}, "charge_correction_eV": 3.44, "nearest_atoms": ["Ti 0.00 0.00 3.29", "Se 0.00 1.97 1.69", "Se 1.71 -0.99 1.69", "Se -1.71 -0.99 1.69", "W 0.00 0.00 0.07"]}, {"charge": 1, "method": "HSE06", "net_spin_μB": 3, "structure": "One Ti lies 1.76 Å beyond the sheet's outer plane of atoms, in line with a site of W along the normal, with 3 Se at 2.62 Å and 1 W at 3.41 Å.", "largest_moments_μB": ["Ti 2.50", "Se 0.08", "Se 0.08", "Se 0.08"], "Bader_charges_e": ["Ti +0.99"], "one_electron_levels_in_the_gap_eV": {"HSE06": ["0.48 (×2): up, filled, 76% on Ti, 13% on Se, 12% on W", "0.66: up, filled, 77% on Ti, 13% on Se, 10% on W", "1.82: up, empty, 41% on Ti, 31% on W, 27% on Se"], "r²SCAN+rVV10 with spin–orbit coupling": ["0.08: filled", "0.12: filled", "0.63: filled", "1.29 (×2): empty", "1.31: empty", "1.38 (×2): empty"]}, "charge_correction_eV": 0.93, "nearest_atoms": ["Ti 0.00 0.00 3.44", "Se 0.00 1.94 1.68", "Se -1.68 -0.97 1.68", "Se 1.68 -0.97 1.68", "W 0.00 0.00 0.03"]}, {"charge": 0, "method": "HSE06", "net_spin_μB": 4, "structure": "One Ti lies 1.69 Å beyond the sheet's outer plane of atoms, in line with a site of W along the normal, with 3 Se at 2.55 and 2.58 (×2) Å and 1 W at 3.29 Å.", "largest_moments_μB": ["Ti 2.64", "W 0.24", "Se 0.12", "Se 0.11", "Se 0.11", "W 0.10", "W 0.10"], "Bader_charges_e": ["Ti +0.80"], "one_electron_levels_in_the_gap_eV": {"HSE06": ["0.48: up, filled, 74% on Ti, 13% on Se, 13% on W", "0.57: up, filled, 74% on Ti, 13% on Se, 13% on W", "1.33: up, filled, 58% on Ti, 22% on Se, 21% on W", "1.55: up, filled, 37% on Ti, 33% on W, 30% on Se"], "r²SCAN+rVV10 with spin–orbit coupling": ["0.47: filled", "0.57: filled", "0.97: filled", "1.07: filled"]}, "nearest_atoms": ["Ti 0.00 0.00 3.39", "Se -0.01 1.96 1.75", "Se 1.67 -1.04 1.73", "Se -1.69 -1.04 1.73", "W -0.01 -0.03 0.10"], "next_states_found": [{"higher_by_eV": {"HSE06": 0.18}, "net_spin_μB": 2, "structure": "One Ti lies 1.67 Å beyond the sheet's outer plane of atoms, in line with a site of W along the normal, with 3 Se at 2.58 Å and 1 W at 3.28 Å. Its moments are opposed (a broken-symmetry state), so this isn't a true gap between multiplets."}]}, {"charge": -1, "method": "HSE06", "net_spin_μB": 5, "structure": "One Ti lies 1.78 Å beyond the sheet's outer plane of atoms, in line with a site of W along the normal, with 3 Se at 2.63 Å and 1 W at 3.41 Å.", "largest_moments_μB": ["Ti 2.89", "W 0.34", "W 0.34", "W 0.12", "Se 0.11", "Se 0.11", "Se 0.11"], "Bader_charges_e": ["Ti +0.62"], "one_electron_levels_in_the_gap_eV": {"HSE06": ["0.92: up, filled, 74% on Ti, 14% on Se, 13% on W", "0.99: up, filled, 74% on Ti, 14% on Se, 12% on W", "1.14: up, filled, 83% on Ti, 10% on Se, 7% on W", "1.57: up, filled, 41% on Ti, 32% on W, 27% on Se", "1.72: up, filled, 69% on W, 28% on Se"], "r²SCAN+rVV10 with spin–orbit coupling": ["0.80: filled", "0.84: filled", "1.12: filled", "1.17: filled", "1.25: filled"]}, "charge_correction_eV": 0.74, "nearest_atoms": ["Ti 0.00 0.00 3.46", "Se -0.04 1.96 1.71", "Se -1.72 -0.94 1.71", "Se 1.67 -0.97 1.66", "W -0.05 0.03 0.05"]}], "lowest_neutral_shapes_of_the_search": [{"method": "r²SCAN+rVV10, roughly, in the small cell", "above_the_lowest_eV": 0.0, "net_spin_μB": 4, "structure": "One Ti lies 1.67 Å beyond the sheet's outer plane of atoms, in line with a site of W along the normal, with 3 Se at 2.54 and 2.58 (×2) Å and 1 W at 3.29 Å."}, {"method": "r²SCAN+rVV10, roughly, in the small cell", "above_the_lowest_eV": 0.27, "net_spin_μB": 4, "structure": "One Ti lies 2.07 Å beyond the sheet's outer plane of atoms, in a hollow, with 3 Se at 2.76 and 2.79 (×2) Å."}, {"method": "r²SCAN+rVV10, roughly, in the small cell", "above_the_lowest_eV": 0.61, "net_spin_μB": 2, "structure": "One Ti lies 1.12 Å beyond the sheet's outer plane of atoms, in a hollow, with 3 Se at 2.36 Å and 3 W at 3.29 (×2) and 3.34 Å."}], "the_same_neutral_atoms_as_another_defect": {"lower_by_eV": {"HSE06": 0.94, "r²SCAN+rVV10": 1.13}, "method": "HSE06", "net_spin_μB": 0, "structure": "One Se lies 2.14 Å outwards and 0.59 Å sideways from a site of Se, with 1 Ti at 2.23 Å. From it, that site's other neighbours are 3 W at 3.95 and 4.45 (×2) Å. One Ti lies 0.42 Å outwards and 0.84 Å sideways from a site of Se, with 3 Se at 2.23 and 2.60 (×2) Å and 4 W at 2.71 (×2), 3.31 and 3.60 Å."}, "run_times": ["r²SCAN+rVV10 single point in our DFT code (48 atoms): 18 s on 4 vCPUs (AMD EPYC).", "r²SCAN+rVV10 rough relaxations of the search, up to eight in turn, in our DFT code, 20 runs (49 atoms): 171 to 7,589 s each on 4 vCPUs (AMD EPYC).", "relaxations with a learned potential, and not DFT (49 atoms): 6 s on one shared H100.", "relaxations with the learned potential PET-MAD, and not DFT (49 atoms): 106 s on 16 vCPUs (AMD EPYC).", "r²SCAN+rVV10 single point in our DFT code, 7 runs (108 to 109 atoms): 36 to 346 s each on 16 vCPUs (AMD EPYC, Intel Xeon).", "r²SCAN+rVV10 relaxation in our DFT code, 17 runs (109 atoms): 76 to 607 s each on 16 vCPUs (AMD EPYC, Intel Xeon, Intel Xeon 6975P-C).", "HSE06 single point in our DFT code (108 atoms): 14 s on one H200.", "HSE06 relaxation in our DFT code, 9 runs (109 atoms): 186 to 2,855 s each on 16 vCPUs (AMD EPYC).", "r²SCAN+rVV10 search for a lower electronic state in our DFT code, 6 runs (109 atoms): 177 to 622 s each on 16 vCPUs (AMD EPYC, Intel Xeon).", "HSE06 search for a lower electronic state in our DFT code, 3 runs (109 atoms): 1,053 to 2,447 s each on 16 vCPUs (AMD EPYC).", "HSE06 relaxation in our DFT code, 2 runs (109 atoms): 44 s each on one H100.", "screened hybrid single point in our DFT code (108 atoms): 24 s on one H100.", "screened hybrid single point with a search for a lower electronic state in our DFT code, 2 runs (109 atoms): 104 to 135 s each on one H200.", "rev-vdW-DF2 single point in our DFT code (108 atoms): 27 s on 16 vCPUs (AMD EPYC).", "rev-vdW-DF2 relaxation with a search for a lower electronic state in our DFT code, 5 runs (109 atoms): 140 to 493 s each on 16 vCPUs (AMD EPYC).", "r²SCAN+rVV10 spin–orbit single point in our DFT code (108 atoms): 14 s on one H100.", "r²SCAN+rVV10 spin–orbit single point with a search for a lower electronic state in our DFT code, 4 runs (109 atoms): 32 to 91 s each on one H200.", "r²SCAN+rVV10 single point in our DFT code (243 atoms): 13 s on one H200.", "r²SCAN+rVV10 relaxation in our DFT code, 4 runs (244 atoms): 30 to 40 s each on one H200.", "HSE06 search for a lower electronic state in our DFT code, in which at least one calculation stopped for want of memory (109 atoms): 2,453 s on 16 vCPUs (AMD EPYC).", "HSE06 search for a lower electronic state in our DFT code, 3 runs (109 atoms): 65 to 99 s each on one H100.", "screened hybrid single point with a search for a lower electronic state in our DFT code, 3 runs (109 atoms): 167 to 238 s each on one H100.", "r²SCAN+rVV10 spin–orbit single point with a search for a lower electronic state in our DFT code (109 atoms): 62 s on one H100.", "r²SCAN+rVV10 relaxation in our DFT code (244 atoms): 162 s on one H100."]}